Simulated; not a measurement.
{"material": "Co(0001) on GaPO₄(01−12) (berlinite structure)", "family": "metal films on oxides and halides", "design": {"metal": "Co(0001)", "substrate": "GaPO4(01-12)"}, "interface": "Co(0001) on GaPO₄(01−12) (berlinite structure)", "metal_structure": "hcp", "model": "A clean film on a clean face, at 0 K. It is strained to a common cell with at least six of its atoms to a layer, and never to a smaller one or a multiple of that, even where the two lattices match, so it usually meets the face at many different sites. The work of adhesion is the work to part them, or twice the metal's surface energy if that is less. The contact angle follows from it by the Young–Dupré equation.", "method": "r²SCAN+rVV10 with PAW at 450 eV, in the DFT code. The learned potential PET-MAD searched for the face's reconstruction and the film's placing, and DFT relaxed the lowest that it found, with the ceramic's lower half held and the film's outer layers rigid. There is no dipole correction. Each material's crystal and surface energy, and an insulator's band edges, were calculated once beforehand, and aren't among this design's timed runs.", "check_against_measurements": {"summary": "The work of adhesion was compared with published wetting, mostly read at second hand (Harding 1970, Ogino 1973, Li 1992, Gladkikh 2015, and others). Nearly all is of liquid drops, whose works were divided by 0.78, the median ratio of the liquids' measured tensions to the calculated surface energies. On 46 pairs, changes were 0.73 J/m² off, against 0.84 for predicting none, but changes of substrate alone were no better than predicting none, and Fe, Co and Ni on silica came out about 1 J/m² too low. So the least change is supported only for a change of metal. A single contact angle, fitted to all pairs, does better, at 0.60. Pairs that reacted in the laboratory were left out, though some are allowed here, such as Ti on MgO. The angle was not scored, and the height and the barrier are unchecked. Three pairs that were found later, on Y₂O₃ and BaTiO₃, were missed by 0.4 to 0.6 J/m², and leave those figures nearly as they are. Only 16 of the listed crystals were compared, so the rest are unchecked, as are films of Sb, Bi and compounds.", "properties": {"work of adhesion": {"bar": "missed, with an error in a change of 0.73 J/m² where at most 0.45 was allowed, and 73% of signs right where 80% were needed", "least_change_taken_as_resolved": "0.8 J/m²"}}, "failed": {"a work of adhesion's change between two substrates": "an error in a change of 0.68 J/m², against a bar of 0.45 and 0.60 for predicting no change"}}, "warnings": ["The pair was screened for reactions by a potential with no spin, which can miss this metal's."], "work_of_adhesion_J_per_m2": 1.24, "work_to_part_J_per_m2": 1.24, "work_to_part_before_sides_relax_J_per_m2": 2.89, "work_to_part_by_PET_MAD_J_per_m2": 1.21, "given_back_as_sides_relax_J_per_m2": {"film": 0.12, "ceramic": 1.52}, "contact_angle_degrees": 121, "metal_surface_energy_J_per_m2": 2.55, "ceramic_surface_energy_mean_of_both_faces_J_per_m2": 1.03, "first_layer_above_highest_ceramic_atom_angstrom": 1.35, "first_layer_to_nearest_ceramic_atom": {"Co–O": {"least_angstrom": 1.94, "mean_angstrom": 2.55, "film_atoms": 26, "film_atoms_near_the_least": 12, "near_means_within_angstrom": 0.35}, "Co–Ga": {"least_angstrom": 2.39, "mean_angstrom": 3.32, "film_atoms": 26, "film_atoms_near_the_least": 6, "near_means_within_angstrom": 0.35}, "Co–P": {"least_angstrom": 3.03, "mean_angstrom": 3.57, "film_atoms": 26, "film_atoms_near_the_least": 10, "near_means_within_angstrom": 0.35}}, "in_the_top_angstrom_of_a_cell_of_the_bare_face": "5 O", "area_angstrom2": 134.3, "film_principal_strains": [0.0143, -0.0321], "angle_as_laid_between_film_shortest_in_plane_bond_and_face_shortest_repeat_degrees": 0.0, "k_mesh": [5, 1, 1], "electron_barrier_with_HSE06_edges_eV": 3.03, "ceramic_HSE06_gap_on_its_mesh_eV": 6.73, "barrier_range_over_the_middle_atoms_eV": 1.08, "barrier_definition": "The bulk's HSE06 conduction edge, lined up on the electrostatic potential at the slab's middle atoms, less the slab's r²SCAN+rVV10 Fermi level. The range is the span of those atoms' line-ups. That span is between single sites of a thin, relaxed slab, and isn't the mean's error. In 173 test designs the innermost atoms alone moved the mean by at most about 0.25 eV.", "bulk_HSE06_and_r2SCAN_edges_seconds_on_16_CPUs": 39, "crystals": ["GaPO₄ is indexed in P3121, with a = 4.845 Å, c = 11.027 Å, as DFT relaxed it. It started from the Crystallography Open Database's entry 1518035, which PET-MAD relaxed first."], "structure_relaxed_by_PET_MAD": {"cell_angstrom": [[4.845, 0.0, 0.0], [0.0, 27.714, 0.0], [0.0, 0.0, 27.43]], "elements": ["O", "O", "O", "O", "O", "O", "O", "O", "Ga", "Ga", "P", "P", "O", "O", "O", "O", "Ga", "Ga", "P", "P", "O", "O", "O", "O", "P", "P", "Ga", "Ga", "O", "O", "O", "O", "O", "O", "O", "O", "O", "O", "O", "O", "O", "O", "O", "O", "Ga", "Ga", "P", "P", "O", "O", "O", "O", "Ga", "Ga", "P", "P", "O", "O", "O", "O", "P", "P", "Ga", "Ga", "O", "O", "O", "O", "O", "O", "O", "O", "O", "O", "O", "O", "O", "O", "O", "O", "Ga", "Ga", "P", "P", "O", "O", "O", "O", "Ga", "Ga", "P", "P", "O", "O", "O", "O", "P", "P", "Ga", "Ga", "O", "O", "O", "O", "O", "O", "O", "O", "Co", "Co", "Co", "Co", "Co", "Co", "Co", "Co", "Co", "Co", "Co", "Co", "Co", "Co", "Co", "Co", "Co", "Co", "Co", "Co", "Co", "Co", "Co", "Co", "Co", "Co", "Co", "Co", "Co", "Co", "Co", "Co", "Co", "Co", "Co", "Co", "Co", "Co", "Co", "Co", "Co", "Co", "Co", "Co", "Co", "Co", "Co", "Co", "Co", "Co", "Co", "Co", "Co", "Co", "Co", "Co", "Co", "Co", "Co", "Co", "Co", "Co", "Co", "Co", "Co", "Co", "Co", "Co", "Co", "Co", "Co", "Co", "Co", "Co", "Co", "Co", "Co", "Co", "Co", "Co", "Co", "Co", "Co", "Co", "Co", "Co", "Co", "Co", "Co", "Co", "Co", "Co", "Co", "Co", "Co", "Co", "Co", "Co", "Co", "Co", "Co", "Co", "Co", "Co"], "positions_angstrom": [[3.423, 12.635, 5.5], [3.423, 26.492, 5.5], [2.491, 5.379, 5.709], [2.491, 19.236, 5.709], [3.351, 7.735, 6.13], [3.351, 21.592, 6.13], [0.711, 1.066, 6.092], [0.711, 14.922, 6.092], [3.597, 4.092, 6.609], [3.597, 17.949, 6.609], [2.58, 11.627, 6.325], [2.58, 25.484, 6.325], [2.189, 10.275, 5.687], [2.189, 24.132, 5.687], [2.703, 2.506, 6.592], [2.703, 16.363, 6.592], [4.74, 13.369, 6.599], [4.74, 27.226, 6.599], [2.809, 6.449, 6.788], [2.809, 20.306, 6.788], [3.576, 11.097, 7.419], [3.576, 24.954, 7.419], [0.46, 3.511, 6.568], [0.46, 17.368, 6.568], [1.225, 2.236, 6.932], [1.225, 16.093, 6.932], [3.256, 9.304, 7.031], [3.256, 23.161, 7.031], [1.346, 12.3, 6.93], [1.346, 26.157, 6.93], [3.885, 5.675, 7.597], [3.885, 19.532, 7.597], [1.622, 6.862, 7.692], [1.622, 20.718, 7.692], [3.688, 13.845, 8.04], [3.688, 27.702, 8.04], [1.105, 1.915, 8.437], [1.105, 15.772, 8.437], [3.729, 8.66, 8.71], [3.729, 22.516, 8.71], [0.649, 10.251, 9.437], [0.649, 24.108, 9.437], [3.189, 3.619, 9.442], [3.189, 17.476, 9.442], [1.326, 6.473, 9.5], [1.326, 20.329, 9.5], [3.752, 13.405, 9.506], [3.752, 27.262, 9.506], [3.016, 12.082, 9.761], [3.016, 25.939, 9.761], [0.376, 4.962, 9.894], [0.376, 18.819, 9.894], [2.193, 2.157, 9.899], [2.193, 16.014, 9.899], [4.608, 9.086, 9.899], [4.608, 22.942, 9.899], [0.376, 13.209, 9.904], [0.376, 27.066, 9.904], [2.961, 6.036, 10.251], [2.95, 19.869, 10.259], [3.769, 4.728, 10.372], [3.776, 18.579, 10.386], [1.327, 11.719, 10.304], [1.327, 25.57, 10.257], [3.149, 0.67, 10.357], [3.148, 14.527, 10.358], [0.644, 7.921, 10.37], [0.603, 21.761, 10.387], [3.7, 9.505, 11.067], [3.702, 23.474, 11.021], [1.134, 2.441, 11.375], [1.255, 16.349, 11.428], [3.648, 4.19, 11.82], [3.74, 18.068, 11.847], [1.384, 11.314, 12.124], [1.293, 25.067, 12.045], [3.512, 12.541, 12.784], [2.988, 26.664, 13.003], [0.606, 5.867, 12.536], [0.589, 19.834, 12.875], [3.656, 8.8, 12.726], [3.505, 22.931, 12.714], [1.337, 1.989, 12.819], [1.436, 15.706, 12.801], [0.521, 0.726, 13.106], [0.707, 14.366, 12.879], [2.707, 7.25, 12.935], [2.474, 21.445, 12.55], [-0.482, 4.515, 13.513], [-0.43, 18.312, 13.587], [2.421, 11.572, 13.211], [2.039, 25.526, 13.292], [2.815, 1.766, 13.117], [2.913, 15.516, 13.159], [0.499, 8.34, 13.257], [0.27, 22.368, 13.322], [1.241, 6.999, 13.282], [1.189, 21.14, 13.302], [3.743, 0.404, 14.002], [3.972, 14.086, 13.834], [0.888, 3.176, 13.763], [0.789, 16.712, 13.83], [2.975, 10.186, 13.702], [2.865, 24.277, 13.825], [1.832, 12.179, 14.513], [1.005, 25.808, 14.411], [1.228, 6.492, 14.785], [1.642, 21.077, 14.808], [4.94, 1.248, 16.118], [2.546, 1.252, 16.105], [1.193, 3.306, 15.825], [3.612, 3.417, 15.993], [2.383, 5.524, 16.025], [1.037, 7.742, 16.172], [4.717, 5.523, 15.827], [3.47, 7.699, 16.166], [2.182, 9.774, 16.106], [0.765, 11.913, 16.058], [4.579, 9.783, 16.127], [3.189, 11.964, 16.062], [1.915, 14.11, 16.076], [0.65, 16.241, 15.82], [4.345, 14.085, 16.106], [3.088, 16.203, 16.045], [1.796, 18.301, 16.087], [0.458, 20.409, 16.138], [4.159, 18.33, 15.95], [2.95, 20.401, 16.067], [1.632, 22.554, 16.119], [0.357, 24.734, 16.03], [4.079, 22.568, 16.154], [2.826, 24.594, 16.002], [1.394, 26.868, 16.018], [3.812, 26.892, 16.144], [1.329, 0.526, 17.967], [3.733, 0.558, 18.011], [2.399, 2.718, 17.918], [4.844, 2.712, 17.934], [3.574, 4.812, 17.874], [2.26, 6.905, 18.022], [1.134, 4.786, 17.91], [4.68, 6.908, 18.004], [3.349, 9.082, 18.018], [2.016, 11.225, 18.005], [0.933, 9.113, 17.989], [4.424, 11.25, 17.938], [3.143, 13.356, 17.994], [1.843, 15.479, 17.91], [0.742, 13.344, 17.989], [4.288, 15.508, 17.949], [2.985, 17.584, 17.961], [1.699, 19.69, 18.018], [0.556, 17.586, 17.926], [4.105, 19.705, 17.955], [2.829, 21.847, 18.016], [1.531, 23.983, 17.941], [0.4, 21.843, 18.04], [3.957, 24.014, 17.944], [2.605, 26.095, 17.961], [0.205, 26.124, 17.998], [4.936, 1.265, 19.926], [2.514, 1.265, 19.926], [1.209, 3.397, 19.926], [3.632, 3.397, 19.926], [2.327, 5.529, 19.926], [1.023, 7.66, 19.926], [4.75, 5.529, 19.926], [3.445, 7.66, 19.926], [2.141, 9.792, 19.926], [0.837, 11.924, 19.926], [4.563, 9.792, 19.926], [3.259, 11.924, 19.926], [1.955, 14.056, 19.926], [0.65, 16.188, 19.926], [4.377, 14.056, 19.926], [3.073, 16.188, 19.926], [1.768, 18.32, 19.926], [0.464, 20.451, 19.926], [4.191, 18.32, 19.926], [2.886, 20.451, 19.926], [1.582, 22.583, 19.926], [0.278, 24.715, 19.926], [4.004, 22.583, 19.926], [2.7, 24.715, 19.926], [1.396, 26.847, 19.926], [3.818, 26.847, 19.926], [1.334, 0.554, 21.93], [3.756, 0.554, 21.93], [2.452, 2.686, 21.93], [4.874, 2.686, 21.93], [3.57, 4.818, 21.93], [2.265, 6.95, 21.93], [1.147, 4.818, 21.93], [4.688, 6.95, 21.93], [3.383, 9.082, 21.93], [2.079, 11.213, 21.93], [0.961, 9.082, 21.93], [4.501, 11.213, 21.93], [3.197, 13.345, 21.93], [1.893, 15.477, 21.93], [0.774, 13.345, 21.93], [4.315, 15.477, 21.93], [3.011, 17.609, 21.93], [1.706, 19.741, 21.93], [0.588, 17.609, 21.93], [4.129, 19.741, 21.93], [2.824, 21.872, 21.93], [1.52, 24.004, 21.93], [0.402, 21.872, 21.93], [3.942, 24.004, 21.93], [2.638, 26.136, 21.93], [0.216, 26.136, 21.93]]}, "structure_relaxed_by_DFT": {"cell_angstrom": [[4.845, 0.0, 0.0], [0.0, 27.714, 0.0], [0.0, 0.0, 27.43]], "elements": ["O", "O", "O", "O", "O", "O", "O", "O", "Ga", "Ga", "P", "P", "O", "O", "O", "O", "Ga", "Ga", "P", "P", "O", "O", "O", "O", "P", "P", "Ga", "Ga", "O", "O", "O", "O", "O", "O", "O", "O", "O", "O", "O", "O", "O", "O", "O", "O", "Ga", "Ga", "P", "P", "O", "O", "O", "O", "Ga", "Ga", "P", "P", "O", "O", "O", "O", "P", "P", "Ga", "Ga", "O", "O", "O", "O", "O", "O", "O", "O", "O", "O", "O", "O", "O", "O", "O", "O", "Ga", "Ga", "P", "P", "O", "O", "O", "O", "Ga", "Ga", "P", "P", "O", "O", "O", "O", "P", "P", "Ga", "Ga", "O", "O", "O", "O", "O", "O", "O", "O", "Co", "Co", "Co", "Co", "Co", "Co", "Co", "Co", "Co", "Co", "Co", "Co", "Co", "Co", "Co", "Co", "Co", "Co", "Co", "Co", "Co", "Co", "Co", "Co", "Co", "Co", "Co", "Co", "Co", "Co", "Co", "Co", "Co", "Co", "Co", "Co", "Co", "Co", "Co", "Co", "Co", "Co", "Co", "Co", "Co", "Co", "Co", "Co", "Co", "Co", "Co", "Co", "Co", "Co", "Co", "Co", "Co", "Co", "Co", "Co", "Co", "Co", "Co", "Co", "Co", "Co", "Co", "Co", "Co", "Co", "Co", "Co", "Co", "Co", "Co", "Co", "Co", "Co", "Co", "Co", "Co", "Co", "Co", "Co", "Co", "Co", "Co", "Co", "Co", "Co", "Co", "Co", "Co", "Co", "Co", "Co", "Co", "Co", "Co", "Co", "Co", "Co", "Co", "Co"], "positions_angstrom": [[3.423, 12.635, 5.5], [3.423, 26.492, 5.5], [2.491, 5.379, 5.709], [2.491, 19.236, 5.709], [3.351, 7.735, 6.13], [3.351, 21.592, 6.13], [0.711, 1.066, 6.092], [0.711, 14.922, 6.092], [3.597, 4.092, 6.609], [3.597, 17.949, 6.609], [2.58, 11.627, 6.325], [2.58, 25.484, 6.325], [2.189, 10.275, 5.687], [2.189, 24.132, 5.687], [2.703, 2.506, 6.592], [2.703, 16.363, 6.592], [4.74, 13.369, 6.599], [4.74, 27.226, 6.599], [2.809, 6.449, 6.788], [2.809, 20.306, 6.788], [3.576, 11.097, 7.419], [3.576, 24.954, 7.419], [0.46, 3.511, 6.568], [0.46, 17.368, 6.568], [1.225, 2.236, 6.932], [1.225, 16.093, 6.932], [3.256, 9.304, 7.031], [3.256, 23.161, 7.031], [1.346, 12.3, 6.93], [1.346, 26.157, 6.93], [3.885, 5.675, 7.597], [3.885, 19.532, 7.597], [1.622, 6.862, 7.692], [1.622, 20.718, 7.692], [3.688, 13.845, 8.04], [3.688, 27.702, 8.04], [1.105, 1.915, 8.437], [1.105, 15.772, 8.437], [3.729, 8.66, 8.71], [3.729, 22.516, 8.71], [0.649, 10.251, 9.437], [0.649, 24.108, 9.437], [3.189, 3.619, 9.442], [3.189, 17.476, 9.442], [1.326, 6.473, 9.5], [1.326, 20.329, 9.5], [3.752, 13.405, 9.506], [3.752, 27.262, 9.506], [3.016, 12.082, 9.761], [3.016, 25.939, 9.761], [0.376, 4.962, 9.894], [0.376, 18.819, 9.894], [2.193, 2.157, 9.899], [2.193, 16.014, 9.899], [4.608, 9.086, 9.899], [4.608, 22.942, 9.899], [0.376, 13.209, 9.904], [0.376, 27.066, 9.904], [2.971, 6.051, 10.211], [2.956, 19.879, 10.238], [3.764, 4.738, 10.364], [3.772, 18.582, 10.386], [1.328, 11.714, 10.322], [1.325, 25.568, 10.276], [3.153, 0.676, 10.348], [3.153, 14.532, 10.348], [0.652, 7.923, 10.357], [0.601, 21.758, 10.373], [3.7, 9.504, 11.058], [3.7, 23.466, 11.014], [1.097, 2.411, 11.343], [1.219, 16.313, 11.398], [3.623, 4.217, 11.803], [3.706, 18.07, 11.835], [1.405, 11.243, 12.108], [1.255, 25.05, 12.037], [3.46, 12.557, 12.814], [2.961, 26.641, 12.984], [0.638, 5.913, 12.52], [0.581, 19.813, 12.878], [3.716, 8.816, 12.727], [3.458, 22.921, 12.702], [1.258, 1.995, 12.809], [1.409, 15.713, 12.793], [0.45, 0.724, 13.104], [0.668, 14.382, 12.919], [2.756, 7.272, 12.87], [2.359, 21.498, 12.492], [-0.508, 4.601, 13.495], [-0.466, 18.32, 13.6], [2.407, 11.538, 13.226], [2.011, 25.497, 13.29], [2.735, 1.778, 13.142], [2.885, 15.517, 13.152], [0.561, 8.383, 13.249], [0.151, 22.305, 13.414], [1.299, 7.035, 13.267], [1.14, 21.132, 13.322], [3.663, 0.389, 13.975], [3.926, 14.09, 13.872], [0.778, 3.169, 13.726], [0.792, 16.761, 13.79], [3.042, 10.185, 13.714], [2.843, 24.259, 13.8], [1.722, 12.056, 14.498], [0.979, 25.787, 14.399], [1.325, 6.555, 14.76], [1.659, 21.064, 14.797], [4.967, 1.237, 16.17], [2.573, 1.25, 16.191], [1.236, 3.314, 15.95], [3.655, 3.443, 16.167], [2.385, 5.463, 16.038], [0.986, 7.705, 16.286], [4.738, 5.547, 15.891], [3.439, 7.683, 16.286], [2.131, 9.808, 16.186], [0.699, 11.976, 16.14], [4.527, 9.815, 16.24], [3.185, 12.024, 16.118], [1.92, 14.099, 16.189], [0.639, 16.199, 15.828], [4.344, 14.126, 16.226], [3.079, 16.201, 16.162], [1.756, 18.271, 16.189], [0.458, 20.4, 16.222], [4.132, 18.353, 16.062], [2.946, 20.418, 16.142], [1.663, 22.535, 16.215], [0.367, 24.731, 16.126], [4.104, 22.596, 16.276], [2.799, 24.656, 16.17], [1.46, 26.845, 16.049], [3.821, 26.886, 16.221], [1.311, 0.522, 18.111], [3.734, 0.539, 18.166], [2.386, 2.69, 18.091], [4.842, 2.663, 18.086], [3.528, 4.806, 18.112], [2.2, 6.899, 18.144], [1.087, 4.775, 17.962], [4.624, 6.894, 18.134], [3.29, 9.076, 18.151], [1.985, 11.209, 18.088], [0.873, 9.076, 18.17], [4.398, 11.228, 18.124], [3.12, 13.343, 18.141], [1.79, 15.491, 18.057], [0.709, 13.333, 18.133], [4.245, 15.478, 18.134], [2.961, 17.587, 18.131], [1.685, 19.69, 18.118], [0.516, 17.566, 18.036], [4.102, 19.689, 18.176], [2.827, 21.826, 18.144], [1.496, 23.969, 18.115], [0.396, 21.826, 18.153], [3.924, 23.996, 18.142], [2.6, 26.106, 18.095], [0.202, 26.115, 18.089], [4.964, 1.279, 20.18], [2.542, 1.279, 20.18], [1.237, 3.411, 20.18], [3.66, 3.411, 20.18], [2.355, 5.543, 20.18], [1.051, 7.674, 20.18], [4.778, 5.543, 20.18], [3.473, 7.674, 20.18], [2.169, 9.806, 20.18], [0.864, 11.938, 20.18], [4.591, 9.806, 20.18], [3.287, 11.938, 20.18], [1.982, 14.07, 20.18], [0.678, 16.202, 20.18], [4.405, 14.07, 20.18], [3.101, 16.202, 20.18], [1.796, 18.334, 20.18], [0.492, 20.465, 20.18], [4.219, 18.334, 20.18], [2.914, 20.465, 20.18], [1.61, 22.597, 20.18], [0.306, 24.729, 20.18], [4.032, 22.597, 20.18], [2.728, 24.729, 20.18], [1.424, 26.861, 20.18], [3.846, 26.861, 20.18], [1.361, 0.568, 22.184], [3.784, 0.568, 22.184], [2.48, 2.7, 22.184], [4.902, 2.7, 22.184], [3.598, 4.832, 22.184], [2.293, 6.964, 22.184], [1.175, 4.832, 22.184], [4.716, 6.964, 22.184], [3.411, 9.096, 22.184], [2.107, 11.227, 22.184], [0.989, 9.096, 22.184], [4.529, 11.227, 22.184], [3.225, 13.359, 22.184], [1.92, 15.491, 22.184], [0.802, 13.359, 22.184], [4.343, 15.491, 22.184], [3.038, 17.623, 22.184], [1.734, 19.755, 22.184], [0.616, 17.623, 22.184], [4.157, 19.755, 22.184], [2.852, 21.886, 22.184], [1.548, 24.018, 22.184], [0.43, 21.886, 22.184], [3.97, 24.018, 22.184], [2.666, 26.15, 22.184], [0.243, 26.15, 22.184]]}, "notes_on_the_results": {"warnings": ["The ceramic's top, from which the height is taken, is at its highest O, and 0.44 Å above the bare face's. Of the atoms in its outer 1 Å, 6 of 11 O have risen by 0.14 to 0.44 Å, 4 of 4 Ga have risen by 0.51 to 0.83 Å and 2 of 11 O have sunk by 0.61 to 0.99 Å. The rest have kept their heights within 0.1 Å.", "Relaxed from where they part, the two sides would give 1.35 J/m². The work to part is less, since a side lies lower when it's relaxed as it was first made."]}, "run_times": ["search of a film's placings with PET-MAD (212 atoms): 432 s on 16 vCPUs (AMD EPYC).", "r²SCAN+rVV10 relaxation of a slab, 3 runs (104 to 212 atoms): 144 to 1,913 s each on 60 vCPUs (AMD EPYC, Intel Xeon).", "r²SCAN+rVV10 relaxation of a slab, 3 runs (108 atoms): 74 to 1,315 s each on 16 vCPUs (AMD EPYC).", "r²SCAN+rVV10 levels of a slab (212 atoms): 187 s on 60 vCPUs (AMD EPYC)."]}